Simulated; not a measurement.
{"material": "amorphous Y₀.₈Pr₀.₂O₁.₅ on Si", "family": "amorphous insulators on silicon, germanium and other cubic channels", "design": {"channel": "Si", "host": "Y", "guest": "Pr", "share": 0.2, "nitrogen": 0}, "what": "one periodic stack of amorphous Y₀.₈Pr₀.₂O₁.₅ and Si(001), with two interfaces", "formula": "Pr9Y35O82Si88", "method": "A stack is periodic, with two abrupt interfaces on Si(001), and has no native oxide, interlayer, hydrogen or fixed charge. The insulator has just enough extra anions to take the electrons of the faces' cut bonds. The insulator was melted and quenched between the faces by the learned potential PET-MAD, with every mass set to 25 u, under restraints that keep the channel whole, its back bonds free of anions, the anions apart and the film unpolarised. Then r²SCAN relaxed it for up to about eight steps at one k-point, with the channel's inner planes held, and lined up the two sides by the potentials at their atoms. The insulator's edges are medians over 6 cells of the glass alone, which PET-MAD quenched and r²SCAN relaxed. They are from PBE0 with 1/ε∞ of exact exchange, in one snapshot of PET-MAD's zero-point and 300 K vibrations. The channel's edges are HSE06's at r²SCAN's lattice, with the valence edge raised as spin–orbit coupling raises r²SCAN's. The code is our DFT code, but for the channel's lattice and spin–orbit shift and the glass's ε∞, which are VASP's.", "check_against_measurements": {"summary": "This method failed its check, against internal photoemission from one group on 12 channels and photoemission from seven groups on silicon. Between channels, a change in the insulator's conduction edge over the channel's valence edge was 0.68 eV off (root mean square), where 0.5 was allowed and predicting no change gives 0.70. A change of insulator was 0.69 eV off for electrons, against 0.64, and 0.87 for holes, against 0.92. Without silica, both were about twice as far off as predicting no change. Against internal photoemission, the conduction edges of insulators other than silica lay 0.5 eV too low on silicon, on average, and 0.5 eV too high on germanium. Barriers for holes were 0.7 eV too high on average, and Al₂O₃'s and HfO₂'s on silicon 0.9 to 2.3 eV too high. Nine of the alloy channels weren't compared, SiGe among them. The channel's gap, which the barrier for electrons subtracts, is unchecked, as are the density, the permittivity and the bonds.", "properties": {}}, "known_limit": "Where our DFT code holds a lanthanide's 4f shell in the core, it uses pslibrary's PAW files with an added f projector. That projector was set by agreement with VASP, so a repeat in VASP isn't wholly independent.", "caveats": ["The potential feels no long-range field, and it sets where the ions near the interface end up, and so the interface's dipole. Melting eight pairs again in r²SCAN moved their mean barriers by up to 0.7 eV, and the standard errors leave that out.", "A stack has a gap if r²SCAN gives it over 0.3 eV at its one k-point. The others are averaged in, and the mean is unsound if they are the majority.", "The learned potential treated Pr as La. DFT has Pr with its 4f shell in the core, so the edges leave out any 4f levels.", "By our own rule, a cell is partly crystallised if its cations' strongest Bragg peak is over half a perfect crystal's. Glassy ones have 0.15 to 0.4 of it, and some lie between.", "The hybrid's gaps of these glasses can miss those of real films by about 2 eV either way. Silica's is 9.9 eV against a measured 8.9 (Afanas'ev and Stesmans, 2000)."], "against_photoemission": "This very pair wasn't compared. In the check's Y₂O₃ on Si, the insulator's conduction edge over the channel's valence edge is 0.13 eV below the median of 2 series of measurements (whose values span 0.4 eV), and the barrier for holes is 0.14 eV below the median of 2 series of measurements (whose values span 0.8 eV). This design may miss by another amount.", "this_stack": {"electron_barrier_ev": 1.258, "hole_barrier_ev": 3.054, "r2scan_gap_at_one_k_point_ev": 0.904}, "mean_of_all_stacks": {"electron_barrier_ev": 1.777, "hole_barrier_ev": 2.537, "percent_with_a_gap": 90.0}, "partly_crystallised": false, "strongest_bragg_peak_of_the_cations": 0.314, "mean_atom_of_the_channel_faces": {"bonds_to_insulator_anions": 2.062, "bonds_to_insulator_cations": 0.0, "bonds_along_the_face": 0.0, "share_with_under_four_bonds": 0.0}, "largest_force_left_ev_angstrom": 0.439, "quench_ps": 13.8, "structure_from_learned_potential": {"lattice_angstrom": [[10.88, 0.0, 0.0], [0.0, 10.88, 0.0], [0.0, 0.0, 32.31]], "sites_fractional": [["Si", 0.0223, 0.0195, 0.4276], ["Si", 0.2143, 0.2423, 0.4159], ["Si", 0.9466, 0.4925, 0.4431], ["Si", 0.2581, 0.7756, 0.4193], ["Si", 0.4696, 0.9761, 0.4238], ["Si", 0.7637, 0.2695, 0.4157], ["Si", 0.5201, 0.519, 0.4182], ["Si", 0.7237, 0.7342, 0.4248], ["Si", 0.1051, 0.39, 0.3797], ["Si", 0.3715, 0.1279, 0.3801], ["Si", 0.1203, 0.8841, 0.379], ["Si", 0.3697, 0.6267, 0.3798], ["Si", 0.6292, 0.3836, 0.3747], ["Si", 0.8742, 0.1163, 0.3818], ["Si", 0.6174, 0.8737, 0.3816], ["Si", 0.8765, 0.6247, 0.386], ["Si", 0.9983, 0.2486, 0.3379], ["Si", 0.2503, 0.0017, 0.3364], ["Si", 0.9981, 0.7485, 0.3395], ["Si", 0.2456, 0.4967, 0.3378], ["Si", 0.4997, 0.2502, 0.337], ["Si", 0.7464, 0.9971, 0.3387], ["Si", 0.4975, 0.7496, 0.3372], ["Si", 0.7588, 0.5084, 0.3365], ["Si", 0.125, 0.125, 0.2946], ["Si", 0.375, 0.375, 0.2946], ["Si", 0.125, 0.625, 0.2946], ["Si", 0.375, 0.875, 0.2946], ["Si", 0.625, 0.125, 0.2946], ["Si", 0.875, 0.375, 0.2946], ["Si", 0.625, 0.625, 0.2946], ["Si", 0.875, 0.875, 0.2946], ["Si", 0.0, 0.0, 0.2525], ["Si", 0.25, 0.25, 0.2525], ["Si", 0.0, 0.5, 0.2525], ["Si", 0.25, 0.75, 0.2525], ["Si", 0.5, 0.0, 0.2525], ["Si", 0.75, 0.25, 0.2525], ["Si", 0.5, 0.5, 0.2525], ["Si", 0.75, 0.75, 0.2525], ["Si", 0.125, 0.375, 0.2105], ["Si", 0.375, 0.125, 0.2105], ["Si", 0.125, 0.875, 0.2105], ["Si", 0.375, 0.625, 0.2105], ["Si", 0.625, 0.375, 0.2105], ["Si", 0.875, 0.125, 0.2105], ["Si", 0.625, 0.875, 0.2105], ["Si", 0.875, 0.625, 0.2105], ["Si", 0.0, 0.25, 0.1684], ["Si", 0.25, 0.0, 0.1684], ["Si", 0.0, 0.75, 0.1684], ["Si", 0.25, 0.5, 0.1684], ["Si", 0.5, 0.25, 0.1684], ["Si", 0.75, 0.0, 0.1684], ["Si", 0.5, 0.75, 0.1684], ["Si", 0.75, 0.5, 0.1684], ["Si", 0.125, 0.125, 0.1263], ["Si", 0.375, 0.375, 0.1263], ["Si", 0.125, 0.625, 0.1263], ["Si", 0.375, 0.875, 0.1263], ["Si", 0.625, 0.125, 0.1263], ["Si", 0.875, 0.375, 0.1263], ["Si", 0.625, 0.625, 0.1263], ["Si", 0.875, 0.875, 0.1263], ["Si", 0.0062, 0.9952, 0.0826], ["Si", 0.252, 0.2462, 0.083], ["Si", 0.0067, 0.4972, 0.0838], ["Si", 0.2501, 0.7485, 0.0815], ["Si", 0.506, 0.9978, 0.0838], ["Si", 0.7519, 0.2452, 0.0843], ["Si", 0.5033, 0.5007, 0.0854], ["Si", 0.7491, 0.7479, 0.0842], ["Si", 0.1342, 0.3758, 0.0397], ["Si", 0.3872, 0.1264, 0.0415], ["Si", 0.1286, 0.875, 0.0354], ["Si", 0.3848, 0.6222, 0.0417], ["Si", 0.628, 0.376, 0.0444], ["Si", 0.8791, 0.1202, 0.042], ["Si", 0.6278, 0.8711, 0.0401], ["Si", 0.8758, 0.6206, 0.0438], ["Si", 0.9873, 0.2647, 0.0013], ["Si", 0.2932, 0.9836, 0.9972], ["Si", 0.9687, 0.7609, 0.9987], ["Si", 0.2856, 0.4799, 0.9986], ["Si", 0.4939, 0.2752, 0.0], ["Si", 0.7721, 0.9775, 0.999], ["Si", 0.4894, 0.7607, 0.9967], ["Si", 0.7726, 0.4735, 0.0025], ["Y", 0.3492, 0.2737, 0.6677], ["O", 0.5066, 0.2177, 0.5332], ["Y", 0.3377, 0.1968, 0.8127], ["O", 0.9539, 0.1591, 0.7141], ["O", 0.8576, 0.8229, 0.6553], ["O", 0.7826, 0.0985, 0.7816], ["Y", 0.4626, 0.3979, 0.569], ["Y", 0.5616, 0.4226, 0.7483], ["O", 0.0025, 0.4822, 0.5591], ["O", 0.7351, 0.5274, 0.9581], ["O", 0.2841, 0.0467, 0.9515], ["O", 0.531, 0.7942, 0.6353], ["O", 0.1588, 0.1034, 0.5319], ["O", 0.5072, 0.2923, 0.7956], ["O", 0.5702, 0.2282, 0.9603], ["Y", 0.0761, 0.757, 0.7553], ["O", 0.3025, 0.2886, 0.6019], ["O", 0.8153, 0.6782, 0.5595], ["Y", 0.9885, 0.6526, 0.5241], ["O", 0.4805, 0.1335, 0.6514], ["O", 0.7162, 0.6038, 0.6392], ["Y", 0.409, 0.7381, 0.575], ["O", 0.0307, 0.8485, 0.5504], ["O", 0.5841, 0.6199, 0.7271], ["O", 0.1053, 0.5639, 0.8764], ["O", 0.0979, 0.9436, 0.7876], ["O", 0.8119, 0.9034, 0.8316], ["Y", 0.6624, 0.6443, 0.5136], ["Y", 0.8333, 0.2758, 0.7603], ["Y", 0.6247, 0.9828, 0.8112], ["O", 0.3701, 0.5765, 0.6149], ["Pr", 0.8266, 0.965, 0.7175], ["O", 0.871, 0.3596, 0.9884], ["O", 0.6796, 0.2417, 0.4575], ["Y", 0.2891, 0.5724, 0.8381], ["Y", 0.2967, 0.561, 0.4936], ["O", 0.5116, 0.0345, 0.4684], ["O", 0.1149, 0.1392, 0.4336], ["Y", 0.013, 0.2095, 0.6528], ["O", 0.9299, 0.2313, 0.5236], ["O", 0.2707, 0.2061, 0.743], ["O", 0.1962, 0.7307, 0.4628], ["Pr", 0.0483, 0.8396, 0.6301], ["Y", 0.7192, 0.8119, 0.6033], ["O", 0.3531, 0.9064, 0.7137], ["O", 0.3844, 0.3711, 0.9859], ["O", 0.979, 0.259, 0.8064], ["O", 0.6714, 0.1712, 0.88], ["O", 0.8702, 0.758, 0.7501], ["O", 0.7586, 0.7802, 0.4703], ["O", 0.0738, 0.8699, 0.7009], ["Pr", 0.5914, 0.3589, 0.8552], ["O", 0.0405, 0.5663, 0.7364], ["O", 0.6812, 0.4481, 0.5494], ["O", 0.4653, 0.4484, 0.4586], ["O", 0.9943, 0.6883, 0.9551], ["Y", 0.1966, 0.0285, 0.7217], ["O", 0.7287, 0.0302, 0.9542], ["Pr", 0.8691, 0.6243, 0.6905], ["O", 0.8731, 0.8709, 0.9822], ["Y", 0.8764, 0.5653, 0.9141], ["Y", 0.472, 0.2427, 0.4692], ["O", 0.3774, 0.8614, 0.9881], ["O", 0.2298, 0.3925, 0.8135], ["O", 0.3875, 0.4448, 0.709], ["O", 0.0273, 0.056, 0.6058], ["O", 0.5803, 0.7755, 0.8146], ["Y", 0.1751, 0.7007, 0.9209], ["O", 0.2383, 0.55, 0.9585], ["Y", 0.2407, 0.8972, 0.8365], ["O", 0.5835, 0.8045, 0.5479], ["O", 0.6884, 0.3162, 0.7126], ["O", 0.0091, 0.6217, 0.636], ["O", 0.0194, 0.2073, 0.9559], ["O", 0.9163, 0.0724, 0.8907], ["O", 0.1124, 0.8763, 0.8918], ["O", 0.7426, 0.9969, 0.5637], ["O", 0.2246, 0.6955, 0.5426], ["O", 0.5925, 0.9242, 0.8841], ["O", 0.8497, 0.3167, 0.6305], ["Y", 0.1203, 0.297, 0.5103], ["O", 0.1435, 0.3619, 0.6675], ["Y", 0.9382, 0.0375, 0.5436], ["Y", 0.7888, 0.902, 0.8976], ["O", 0.0084, 0.9636, 0.4736], ["Y", 0.5237, 0.5753, 0.66], ["Pr", 0.7562, 0.6733, 0.8041], ["O", 0.6162, 0.624, 0.4378], ["Y", 0.5323, 0.7236, 0.8846], ["O", 0.2714, 0.2869, 0.4607], ["Pr", 0.0706, 0.3405, 0.8608], ["Y", 0.5096, 0.096, 0.9124], ["Y", 0.8273, 0.4932, 0.596], ["Pr", 0.1822, 0.4078, 0.7389], ["O", 0.8488, 0.5361, 0.4822], ["O", 0.0725, 0.4904, 0.4721], ["O", 0.1634, 0.1208, 0.8552], ["O", 0.8727, 0.379, 0.8909], ["Y", 0.1096, 0.0589, 0.916], ["O", 0.7603, 0.6914, 0.8811], ["O", 0.5374, 0.7189, 0.9523], ["Y", 0.8077, 0.2138, 0.926], ["O", 0.4835, 0.5474, 0.8514], ["O", 0.3556, 0.9421, 0.5592], ["O", 0.2619, 0.4187, 0.5367], ["Y", 0.5219, 0.9595, 0.678], ["Pr", 0.1715, 0.4913, 0.6066], ["Y", 0.5598, 0.0054, 0.5359], ["O", 0.3278, 0.7432, 0.8771], ["O", 0.4237, 0.2289, 0.874], ["Y", 0.786, 0.3439, 0.5051], ["O", 0.6106, 0.922, 0.742], ["O", 0.4654, 0.5878, 0.5312], ["Y", 0.9532, 0.0544, 0.8214], ["O", 0.5382, 0.3844, 0.6331], ["O", 0.8777, 0.3532, 0.4377], ["O", 0.3592, 0.8791, 0.4381], ["O", 0.402, 0.9971, 0.8133], ["O", 0.2091, 0.1058, 0.6596], ["Pr", 0.4532, 0.7724, 0.757], ["Y", 0.1901, 0.8932, 0.5125], ["Y", 0.253, 0.0989, 0.5915], ["O", 0.7091, 0.0379, 0.6666], ["O", 0.2525, 0.7192, 0.7923], ["O", 0.7269, 0.4513, 0.792], ["Y", 0.6705, 0.2344, 0.6521]]}, "structure_after_r2scan": {"lattice_angstrom": [[10.88, 0.0, 0.0], [0.0, 10.88, 0.0], [0.0, 0.0, 32.31]], "sites_fractional": [["Si", 0.0256, 0.0231, 0.427], ["Si", 0.2217, 0.2423, 0.4144], ["Si", 0.9419, 0.5149, 0.4461], ["Si", 0.2696, 0.7794, 0.4189], ["Si", 0.4708, 0.9884, 0.4186], ["Si", 0.7643, 0.281, 0.4211], ["Si", 0.5149, 0.5203, 0.4182], ["Si", 0.7056, 0.7476, 0.428], ["Si", 0.1081, 0.3932, 0.3804], ["Si", 0.3693, 0.1313, 0.3768], ["Si", 0.1241, 0.8855, 0.3796], ["Si", 0.3704, 0.6279, 0.3784], ["Si", 0.6288, 0.3842, 0.3766], ["Si", 0.8734, 0.1252, 0.3846], ["Si", 0.6162, 0.8799, 0.3793], ["Si", 0.87, 0.6403, 0.3897], ["Si", 0.0003, 0.2507, 0.3386], ["Si", 0.2496, 0.001, 0.3352], ["Si", 0.9983, 0.7505, 0.3403], ["Si", 0.2463, 0.4964, 0.337], ["Si", 0.5024, 0.2532, 0.3364], ["Si", 0.7511, 0.002, 0.3389], ["Si", 0.4985, 0.7504, 0.3362], ["Si", 0.7599, 0.5113, 0.3384], ["Si", 0.125, 0.125, 0.2946], ["Si", 0.375, 0.375, 0.2946], ["Si", 0.125, 0.625, 0.2946], ["Si", 0.375, 0.875, 0.2946], ["Si", 0.625, 0.125, 0.2946], ["Si", 0.875, 0.375, 0.2946], ["Si", 0.625, 0.625, 0.2946], ["Si", 0.875, 0.875, 0.2946], ["Si", 0.0, 0.0, 0.2525], ["Si", 0.25, 0.25, 0.2525], ["Si", 0.0, 0.5, 0.2525], ["Si", 0.25, 0.75, 0.2525], ["Si", 0.5, 0.0, 0.2525], ["Si", 0.75, 0.25, 0.2525], ["Si", 0.5, 0.5, 0.2525], ["Si", 0.75, 0.75, 0.2525], ["Si", 0.125, 0.375, 0.2105], ["Si", 0.375, 0.125, 0.2105], ["Si", 0.125, 0.875, 0.2105], ["Si", 0.375, 0.625, 0.2105], ["Si", 0.625, 0.375, 0.2105], ["Si", 0.875, 0.125, 0.2105], ["Si", 0.625, 0.875, 0.2105], ["Si", 0.875, 0.625, 0.2105], ["Si", 0.0, 0.25, 0.1684], ["Si", 0.25, 0.0, 0.1684], ["Si", 0.0, 0.75, 0.1684], ["Si", 0.25, 0.5, 0.1684], ["Si", 0.5, 0.25, 0.1684], ["Si", 0.75, 0.0, 0.1684], ["Si", 0.5, 0.75, 0.1684], ["Si", 0.75, 0.5, 0.1684], ["Si", 0.125, 0.125, 0.1263], ["Si", 0.375, 0.375, 0.1263], ["Si", 0.125, 0.625, 0.1263], ["Si", 0.375, 0.875, 0.1263], ["Si", 0.625, 0.125, 0.1263], ["Si", 0.875, 0.375, 0.1263], ["Si", 0.625, 0.625, 0.1263], ["Si", 0.875, 0.875, 0.1263], ["Si", 0.0035, 0.9961, 0.0816], ["Si", 0.2502, 0.2474, 0.0825], ["Si", 0.0056, 0.4976, 0.0835], ["Si", 0.2484, 0.7497, 0.0811], ["Si", 0.5029, 1.0, 0.0837], ["Si", 0.7506, 0.2461, 0.0843], ["Si", 0.5009, 0.5025, 0.0852], ["Si", 0.7481, 0.7486, 0.0847], ["Si", 0.1296, 0.3748, 0.0385], ["Si", 0.3835, 0.127, 0.0402], ["Si", 0.1242, 0.8728, 0.0337], ["Si", 0.3814, 0.6238, 0.0411], ["Si", 0.6242, 0.3751, 0.0447], ["Si", 0.874, 0.1214, 0.0407], ["Si", 0.6238, 0.87, 0.0412], ["Si", 0.8721, 0.6206, 0.044], ["Si", 0.9789, 0.2674, 0.9994], ["Si", 0.2872, 0.9839, 0.9962], ["Si", 0.9589, 0.7597, 0.9974], ["Si", 0.2822, 0.4799, 0.9988], ["Si", 0.4918, 0.2767, 0.9989], ["Si", 0.7631, 0.9763, 0.9993], ["Si", 0.4866, 0.7629, 0.9966], ["Si", 0.7658, 0.4759, 0.0031], ["Y", 0.2949, 0.2381, 0.6728], ["O", 0.4555, 0.1951, 0.5406], ["Y", 0.3089, 0.1796, 0.8138], ["O", 0.916, 0.1273, 0.7104], ["O", 0.849, 0.8302, 0.6528], ["O", 0.755, 0.0846, 0.7806], ["Y", 0.4413, 0.3992, 0.5718], ["Y", 0.5241, 0.3943, 0.7464], ["O", 0.9426, 0.4513, 0.5645], ["O", 0.7221, 0.5301, 0.9593], ["O", 0.2722, 0.0454, 0.9501], ["O", 0.5025, 0.7743, 0.638], ["O", 0.1639, 0.085, 0.5374], ["O", 0.4789, 0.2648, 0.7934], ["O", 0.5659, 0.2316, 0.9578], ["Y", 0.0384, 0.7403, 0.763], ["O", 0.2908, 0.2913, 0.6078], ["O", 0.7802, 0.6632, 0.5667], ["Y", 0.9685, 0.6411, 0.5414], ["O", 0.4383, 0.1152, 0.6452], ["O", 0.708, 0.6027, 0.65], ["Y", 0.384, 0.7199, 0.5756], ["O", 0.0111, 0.8462, 0.5524], ["O", 0.5252, 0.6003, 0.7318], ["O", 0.0864, 0.5502, 0.8767], ["O", 0.0716, 0.932, 0.7896], ["O", 0.7887, 0.9012, 0.8328], ["Y", 0.6418, 0.6316, 0.5142], ["Y", 0.8018, 0.2561, 0.7554], ["Y", 0.5997, 0.9721, 0.8129], ["O", 0.3556, 0.5543, 0.6154], ["Pr", 0.7869, 0.9444, 0.7162], ["O", 0.8641, 0.3645, 0.9869], ["O", 0.6879, 0.2578, 0.4647], ["Y", 0.2726, 0.5559, 0.8405], ["Y", 0.2678, 0.5466, 0.4932], ["O", 0.5156, 0.0517, 0.4624], ["O", 0.1184, 0.1443, 0.436], ["Y", 0.9762, 0.1917, 0.6498], ["O", 0.9349, 0.2085, 0.5162], ["O", 0.228, 0.1808, 0.7419], ["O", 0.2166, 0.7338, 0.4636], ["Pr", 0.0432, 0.8724, 0.6278], ["Y", 0.6974, 0.8154, 0.6065], ["O", 0.3173, 0.8966, 0.714], ["O", 0.3823, 0.3729, 0.9851], ["O", 0.9537, 0.2544, 0.7998], ["O", 0.6549, 0.1569, 0.8794], ["O", 0.8351, 0.7413, 0.7504], ["O", 0.7053, 0.8028, 0.4749], ["O", 0.0442, 0.8299, 0.7046], ["Pr", 0.5733, 0.338, 0.8513], ["O", 0.0212, 0.5551, 0.7374], ["O", 0.656, 0.4304, 0.5433], ["O", 0.4579, 0.4543, 0.4591], ["O", 0.974, 0.685, 0.9532], ["Y", 0.1525, 0.0029, 0.723], ["O", 0.7094, 0.0231, 0.9547], ["Pr", 0.8988, 0.6406, 0.6816], ["O", 0.8652, 0.8724, 0.9816], ["Y", 0.8539, 0.5576, 0.9126], ["Y", 0.4832, 0.2523, 0.4765], ["O", 0.3808, 0.8689, 0.9864], ["O", 0.2098, 0.3808, 0.8127], ["O", 0.3509, 0.4047, 0.709], ["O", 0.9552, 0.05, 0.6041], ["O", 0.551, 0.7677, 0.8148], ["Y", 0.1555, 0.6911, 0.9215], ["O", 0.2334, 0.5495, 0.9584], ["Y", 0.2197, 0.8788, 0.838], ["O", 0.5631, 0.7812, 0.5518], ["O", 0.6428, 0.2775, 0.7109], ["O", 0.0269, 0.6437, 0.6235], ["O", 0.0057, 0.2116, 0.9529], ["O", 0.8963, 0.0643, 0.8915], ["O", 0.099, 0.8712, 0.8926], ["O", 0.7166, 0.9807, 0.5597], ["O", 0.1953, 0.6749, 0.5445], ["O", 0.5704, 0.9154, 0.8841], ["O", 0.8124, 0.2961, 0.6327], ["Y", 0.1262, 0.2536, 0.5051], ["O", 0.107, 0.3436, 0.6676], ["Y", 0.9084, 0.0234, 0.5403], ["Y", 0.7669, 0.8946, 0.8982], ["O", 0.0112, 0.9617, 0.4727], ["Y", 0.5099, 0.5727, 0.6621], ["Pr", 0.7124, 0.6463, 0.7995], ["O", 0.6121, 0.6244, 0.4377], ["Y", 0.5161, 0.7109, 0.8851], ["O", 0.2845, 0.2824, 0.4591], ["Pr", 0.0386, 0.3321, 0.8577], ["Y", 0.4919, 0.0867, 0.9147], ["Y", 0.7605, 0.47, 0.6016], ["Pr", 0.1514, 0.3901, 0.7411], ["O", 0.8472, 0.5617, 0.4861], ["O", 0.0651, 0.4963, 0.4753], ["O", 0.1332, 0.1261, 0.8558], ["O", 0.8415, 0.3717, 0.8881], ["Y", 0.0913, 0.0554, 0.9169], ["O", 0.7378, 0.6768, 0.8764], ["O", 0.5345, 0.72, 0.9521], ["Y", 0.7846, 0.2083, 0.9269], ["O", 0.4689, 0.5307, 0.852], ["O", 0.3514, 0.9183, 0.5535], ["O", 0.233, 0.4006, 0.5378], ["Y", 0.4829, 0.9426, 0.6775], ["Pr", 0.1519, 0.4701, 0.605], ["Y", 0.5541, 0.9612, 0.5246], ["O", 0.31, 0.7281, 0.8776], ["O", 0.4054, 0.21, 0.8729], ["Y", 0.8197, 0.3626, 0.5105], ["O", 0.5771, 0.9115, 0.7405], ["O", 0.4405, 0.5751, 0.5324], ["Y", 0.9259, 0.0483, 0.822], ["O", 0.5641, 0.3967, 0.6264], ["O", 0.8748, 0.3748, 0.44], ["O", 0.3714, 0.884, 0.4352], ["O", 0.3736, 0.981, 0.8128], ["O", 0.1654, 0.0675, 0.6564], ["Pr", 0.4174, 0.767, 0.7594], ["Y", 0.1734, 0.8804, 0.5142], ["Y", 0.3104, 0.1055, 0.5832], ["O", 0.6671, 0.0065, 0.6606], ["O", 0.2262, 0.7053, 0.7953], ["O", 0.6924, 0.4262, 0.7884], ["Y", 0.6367, 0.2097, 0.649]]}, "definitions": "The barrier for holes is the channel's valence edge less the insulator's, and that for electrons is the insulator's conduction edge less the channel's. By our own rule, the glass's valence edge passes over one filled level for every 20 anions, which in oxides usually puts it 0.2 to 0.7 eV under the highest, and with nitrogen can put it further. Its conduction edge passes over up to as many empty levels that are spread over fewer than ten atoms.", "run_times": ["r²SCAN and HSE06 on the channel's crystal in our DFT code (8 atoms): 26 s on 16 vCPUs (Intel Xeon).", "melt, quench and vibrations of the glass with PET-MAD, 6 runs (100 atoms): 2,038 to 2,684 s each on 4 vCPUs (AMD EPYC).", "r²SCAN relaxation of the glass in our DFT code, 6 runs (100 atoms): 202 to 702 s each on 16 vCPUs (AMD EPYC).", "levels of the glass in our DFT code, once with HSE06 and twice with dielectric-dependent PBE0, 6 runs (100 atoms): 234 to 413 s each on 16 vCPUs (AMD EPYC, Intel Xeon).", "melt and quench of the insulator on the channel with PET-MAD, 10 runs (214 atoms): 540 to 1,103 s each on 16 vCPUs (AMD EPYC, Intel Xeon).", "r²SCAN relaxation of the stack in our DFT code, 10 runs (214 atoms): 130 to 436 s each on 16 vCPUs (AMD EPYC, Intel Xeon)."]}